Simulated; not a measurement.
{"formula": "PbMnCl6", "space_group": "R-3m", "property": "effective masses", "method": {"name": "r²SCAN+U+rVV10 without spin–orbit coupling or phonons, as the bare bands' conductivity masses, averaged over each edge's carriers at 300 K", "program": "The DFT code and BoltzTraP2 26.3.1", "known_error": "We have no test on magnets, whose masses depend strongly on the functional and the U."}, "notes": ["A carrier's mass is the harmonic mean over directions.", "The distance to the next band is the least at one k-point, among the states within 0.1 eV of the edge.", "Spin–orbit coupling on its heavy atoms can change the masses markedly.", "The moments are held in their order, which a real crystal may have lost at 300 K. Another order, even of nearly the same energy, can halve or double a heavy mass.", "The magnetic cell is 4 times as large as the crystal's primitive cell. That folds the bands, so the next band can be the same one, brought from another wavevector.", "These masses can depend strongly on the U, and with the same U two codes differed by a quarter in one of our tests. Real carriers in such a crystal may hop as small polarons, which are left out.", "The remaining notes are on the crystal's structure and ground state.", "In our tests on five chlorides and bromides, the gap in r²SCAN with a U was up to 1.5 eV too narrow.", "r²SCAN+U+rVV10 can choose the wrong magnetic order, or give one to a crystal that really has none."], "caution": "The crystal's structure or ground state is in some doubt; see the notes after the results.", "values": {"electron_mass_mₑ": 1.7, "electron_masses_by_direction_mₑ": {"in the ab plane": 1.8, "along c": 1.5}, "electron_density_of_states_mass_mₑ": 3.8, "effective_density_of_conduction_states_at_300_K_per_cm3": 1.9e+20, "distance_to_the_next_conduction_band_of_its_spin_eV": 0.0, "hole_mass_mₑ": 1.9, "hole_masses_by_direction_mₑ": {"in the ab plane": 1.6, "along c": 3.3}, "hole_density_of_states_mass_mₑ": 2.0, "effective_density_of_valence_states_at_300_K_per_cm3": 7e+19, "distance_to_the_next_valence_band_of_its_spin_eV": 0.05}, "structure": {"cell": {"a": 9.792, "c": 7.367}, "sites": [["Pb", "3a", 0, 0, 0], ["Mn", "3b", 0, 0, 0.5], ["Cl", "18h", 0.1089, 0.8911, 0.6814]], "relaxed_in": "r²SCAN+U+rVV10 (U = 1.7 eV on Mn)", "starting_structure": "a calculated one, made by putting other elements into a structure from the Materials Project or the Crystallography Open Database and relaxing it with the learned potential PET-OMat"}, "ground_state": {"method": "r²SCAN+U+rVV10", "program": "dft", "energy_above_hull_meV_per_atom": 85, "magnetic_order": "antiferromagnetic"}, "notes_on_the_results": {"notes": ["Two bands of one spin meet at the conduction bottom, to within 5 meV.", "The remaining notes are on the crystal's structure and ground state.", "Another structure of this formula, one built by analogy with a form of BaMnCl₆, in space group C2/c, lies 70 meV per atom below the crystal."]}, "run_times": {"this_property": ["r²SCAN+U+rVV10 single point with band energies, 8 runs (32 atoms, 4×4×4 k-mesh, spin-polarised): from 24 s (bands at 1 k-point) to 5.1 min (bands at 160 k-points) on 16 vCPUs, summing to 13 min.", "BoltzTraP2, band interpolation and Boltzmann transport (32 atoms, 24 bands, 353 irreducible k-points): 9 s on 4 vCPUs (Intel Xeon).", "Together these used 3.6 vCPU-hours."]}}